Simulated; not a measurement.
{"formula": "HgAlBr4", "space_group": "P-1", "property": "refractive index and optical absorption", "method": {"name": "r²SCAN+rVV10 by independent particles, moved to HSE06's gap, without excitons, local fields, phonons or spin–orbit coupling", "program": "dft", "known_error": "In our tests on three crystals of molecules or rare-gas atoms the refractive index was 6 to 9% too high, partly because their relaxed cells are denser than the measured ones."}, "notes": ["If p, d or f levels of Hg form a band edge, spin–orbit coupling mixes them, which can shrink the spread between polarisations.", "The onsets rest on HSE06's gap, which is too narrow in such crystals, and leave out excitons, which lower a real edge and so take back much of that error, or reverse it. In our two tests, that gap lay 0.3 and 0.4 eV above the measured edge of absorption.", "Coordinates of k are in the reciprocal axes of the conventional cell.", "The remaining notes are on the crystal's structure and ground state.", "In a crystal of molecules, the gap in r²SCAN+rVV10 was typically 35 to 45% narrower than by G₀W₀ in our tests."], "caution": "The crystal's structure or ground state is in some doubt; see the notes after the results.", "values": {"refractive_index_at_long_wavelengths": 2.0, "electronic_permittivity": 3.99, "refractive_index_at_589_nm": 2.09, "refractive_index_at_589_nm_by_polarisation": {"at 33° from b": 1.95, "at 31° from a": 2.0, "at 38° from c": 2.28}, "birefringence_at_long_wavelengths": 0.244, "birefringence_at_589_nm": 0.33, "abbe_number": 14, "onset_of_direct_absorption_at_1_per_μm_eV": 3.47, "onset_above_band_gap_eV": 0.14, "onset_of_direct_absorption_at_10_per_μm_eV": 3.5, "direct_absorption_at_589_nm_per_μm": 0, "efficiency_of_an_ideal_solar_cell_0.5_μm_thick_by_direct_absorption_percent": 1.4}, "structure": {"cell": {"a": 6.634, "b": 6.785, "c": 9.673, "alpha": 77.24, "beta": 84.81, "gamma": 60.18}, "sites": [["Hg", "2i", 0.0888, 0.0416, 0.3803], ["Al", "2i", 0.3448, 0.4295, 0.2572], ["Br", "2i", 0.0212, 0.7803, 0.1773], ["Br", "2i", 0.3302, 0.1381, 0.1666], ["Br", "2i", 0.3398, 0.3283, 0.4994], ["Br", "2i", 0.3246, 0.5604, 0.8247]], "relaxed_in": "r²SCAN+rVV10", "starting_structure": "a calculated one from the Open Quantum Materials Database"}, "ground_state": {"method": "r²SCAN+rVV10", "program": "dft", "energy_above_hull_meV_per_atom": 0, "magnetic_order": "none"}, "notes_on_the_results": {"notes": ["Every transition is moved up by 0.65 eV, which makes the least direct gap 3.47 eV, as in HSE06. The band gap in HSE06 is 3.33 eV, and without phonons nothing is absorbed between the two.", "The transition across r²SCAN+rVV10's least direct gap, at a point near k = (0.3, 0.18, −0.34), is allowed: its Kane energy 2|p|²/m is 1.40 eV, as a mean over polarisations.", "Some polarisation reaches 1 per μm at 3.47 eV, and at 3.68 eV all of them do, a spread of 0.21 eV. The first polarisation lies at 36° from c and the last at 11° from b, 86° apart.", "Up to 10 eV, the mean ε₂, smoothed by 0.1 eV, has peaks of 3.1 at 3.7 eV, 2.0 at 5.3 eV and 5.9 at 9.1 eV.", "The remaining notes are on the crystal's structure and ground state.", "The crystal's relaxation moved far from the starting structure."]}, "run_times": {"this_property": ["HSE06 single point with band energies (12 atoms, 32 k-points, bands at 7 k-points): 28 s on 16 vCPUs (Intel Xeon).", "r²SCAN+rVV10 single point with independent-particle optics (12 atoms, 60 k-points, 116 bands, k·p interpolation between the k-points): 24 s on 16 vCPUs (AMD EPYC).", "r²SCAN+rVV10 single point with independent-particle optics (12 atoms, 60 k-points, 1 k-point for the optics, 28 empty bands): 9 s on 16 vCPUs (AMD EPYC).", "Together these used 16 vCPU-minutes."]}}